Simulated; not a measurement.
{"formula": "ZrSiS", "space_group": "P4/nmm", "property": "optical response and colour of a metal", "method": {"name": "r²SCAN", "program": "dft", "known_error": "In our tests on 21 metals, its reflectance near 633 nm missed the measured one by 4 percentage points in the median, but by 19 to 28 in copper, TiN and AuAl₂, and in an earlier test by 38 in VN."}, "notes": ["The spectrum is that of independent particles, without local fields or spin–orbit coupling. The free electrons' damping isn't calculated, but taken as 0.1 eV. The transitions between bands are smeared by 0.1 eV, and their lifetimes, which would smooth peaks and dips, are left out.", "A reflectance is a flat surface's at normal incidence, and the colour is that of its mirror reflection in daylight. They and ε are means over polarisations. The film is free-standing and has that mean ε, and the sunlight is AM1.5G. The sphere is far smaller than the wavelength, and a value for a range is a mean over photon energy. The dip is the lowest clear local minimum from 390 to 750 nm, and its place is only rough.", "The lowest plasmon is taken as the first energy at which ε₁ rises through zero with an ε₂ under 2, or under 5 if that zero is sharp. The strongest peak of energy loss can lie far higher. Over 8 eV ε₁ often grazes zero, so the plasmon can be many eV wide, and another zero could have counted. Its energy hasn't been tested against measurement."], "structure": {"origin_choice": 2, "cell": {"a": 3.549, "c": 8.145}, "sites": [["Zr", "2c", 0.25, 0.25, 0.2684], ["Si", "2a", 0.75, 0.25, 0], ["S", "2c", 0.25, 0.25, 0.6228]], "relaxed_in": "r²SCAN", "starting_structure": "a measured one from the Crystallography Open Database"}, "values": {"unscreened_plasma_energy_of_free_electrons_eV": 2.59, "least_unscreened_plasma_energy_over_polarisations_eV": 1.07, "polarisation_of_plasmon_and_onset": "across c", "lowest_plasmon_eV": 19.93, "interband_onset_eV": null, "reflectance_percent": {"450 nm": 42, "550 nm": 45, "633 nm": 44, "650 nm": 43}, "permittivity_at_633_nm": {"ε1": 11, "ε2": 13}, "dip_in_reflectance": {"wavelength_nm": 390, "reflectance_percent": 38}, "interband_ε2": {"0.5 eV": 38, "0.75 eV": 8.5, "1 eV": 6.4, "1.25 eV": 8.1, "1.5 eV": 14, "2 eV": 14, "3 eV": 12, "5 eV": 12}, "colour_CIELAB": {"L*": 73, "a*": -1, "b*": 2, "C*": 3}, "sunlight_absorbed_by_an_opaque_piece_percent": 54, "daylight_through_a_10_nm_film_percent": 29, "width_of_hyperbolic_range_eV": 0.34, "absorption_of_a_small_sphere_in_water_um2_per_um3": {"400 to 700 nm": 12, "700 to 1350 nm": 5.9}, "mean_interband_ε2_from_800_to_2500_nm": 11}, "measured": ["The measured plasma energy is 1.08 eV, along c, by polarised reflectivity (quoted by Ebad-Allah et al., arXiv:2208.05177, 2022).", "The measured plasma energy is 2.98 eV, in the basal plane, at 300 K, from a fit to optical conductivity, on a single crystal (Schilling et al., arXiv:1707.09620, 2017).", "Measured: plasma energy 3.17 eV (in the basal plane, 295 K, polarised reflectivity)."], "ground_state": {"method": "r²SCAN", "program": "dft", "energy_above_hull_meV_per_atom": 0, "magnetic_order": "none"}, "notes_on_the_results": {"notes": ["The free electrons' plasma energy is 2.59 eV (3.1 across c and 1.1 along c). The plasmon is given for light polarised across c, where the crystal conducts best. That polarisation's ε₁ first rises through zero at 1.09 eV, but with an ε₂ of 9.2 that is too damped to count as a plasmon. The lowest zero that is sharp, or has little loss, is the plasmon at 19.93 eV.", "Up to 8 eV, the mean ε₂ of the transitions between bands has local peaks of 15 at 2.2 eV and 15 at 3.9 eV. For light polarised across c, the ε₂ of the transitions between bands is already over 1 at 0.3 eV, the lowest energy that is looked at, so no onset is given. A clear window, in which it stays under 1 just above the plasmon, is looked for only where the plasmon lies under 5 eV.", "Between 0.5 and 5 eV, a small sphere of it in water absorbs with its most prominent peak at 1.03 eV, where its cross-section for each volume is 8.7 μm² per μm³ and ε is −3.1 + 8.9i for the polarisation that absorbs most. By 5 eV that cross-section has risen further, to 37. The sphere's plasmon needs ε₁ near −3.5 and a small ε₂.", "From 0.60 eV to 0.94 eV the crystal is hyperbolic: ε₁ is negative for one polarisation and positive for another, and in both larger in size than ε₂. The loss matters least at 0.76 eV, where ε is −29 + 12i across c and 11 + 4.9i along c. Its lower end is set by the positive ε₁, where ε is 7.6 + 7.8i along c. Its upper end is set by the negative ε₁, where ε is −8.4 + 8.8i across c."]}, "run_times": {"this_property": ["r²SCAN single point with independent-particle optics (6 atoms, 576 k-points, 41 empty bands): 6.2 min on 4 vCPUs (AMD EPYC)."]}}